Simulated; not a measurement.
{"material": "amorphous Si₄₀Al₂₅Ge₂₂B₁₃ oxide", "nominal_atomic_percent": {"Al": 8.9, "B": 4.63, "Ge": 7.83, "O": 64.41, "Si": 14.23}, "how_its_cells_were_made": "The learned potential PET-MAD-S 1.6 cooled 6 melts of about 102 atoms (starting temperature 4100 to 4400 K) at 110 to 120 K/ps, with its pressure corrected to DFT's, to 45% of their starting temperature, and then to 300 K in a few ps. VASP, in r²SCAN+rVV10 without spin, then relaxed each glass's atoms and volume at 0 K. Springs kept the hot anions from pairing. So fast a quench leaves more disorder than a real glass has, and the composition may really crystallise or unmix.", "cell": "Number 2 of 6. One cell's values scatter about the glass's.", "atoms_in_the_cell": {"Al": 9, "B": 5, "Ge": 8, "O": 67, "Si": 15}, "structure": {"method": "A learned potential's quench, last relaxed in r²SCAN+rVV10 by our DFT code.", "cubic_cell_side_angstrom": 11.572, "positions_angstrom": {"Al": [[6.37, 7.04, 9.22], [1.32, 9.31, 8.37], [0.19, 2.92, 0.03], [9.65, 4.5, 5.98], [8.41, 2.55, 4.16], [10.78, 7.3, 1.1], [6.35, 10.13, 9.34], [1.99, 9.7, 11.31], [7.82, 7.09, 6.41]], "B": [[8.48, 11.03, 7.54], [7.88, 4.82, 10.95], [0.14, 5.91, 4.55], [5.0, 3.23, 7.6], [11.04, 11.47, 7.86]], "Ge": [[7.94, 6.41, 1.72], [0.87, 8.64, 5.16], [6.73, 9.36, 1.0], [9.3, 2.08, 7.46], [5.06, 5.83, 6.73], [3.37, 2.53, 0.08], [10.44, 9.84, 3.1], [10.31, 4.56, 9.4]], "O": [[4.94, 8.94, 4.1], [6.95, 3.46, 4.34], [5.51, 8.58, 8.8], [1.85, 3.17, 0.43], [8.22, 0.99, 3.53], [10.82, 1.22, 7.77], [9.73, 7.72, 11.39], [5.22, 6.24, 10.17], [1.38, 8.44, 9.93], [7.05, 4.28, 10.03], [3.52, 10.81, 2.95], [4.37, 2.07, 7.91], [2.68, 5.91, 10.37], [0.53, 10.86, 8.36], [9.35, 7.86, 6.69], [0.98, 7.01, 4.7], [2.75, 8.12, 0.19], [7.29, 5.46, 0.43], [6.67, 10.79, 4.73], [3.43, 1.48, 10.24], [4.06, 7.23, 7.0], [9.69, 6.02, 1.93], [2.44, 9.34, 4.95], [8.17, 5.51, 5.58], [1.52, 0.45, 1.83], [8.25, 0.66, 7.02], [0.12, 5.33, 3.31], [11.28, 9.82, 4.67], [6.96, 8.22, 5.5], [10.25, 8.74, 9.03], [5.05, 11.23, 9.07], [2.98, 9.34, 8.04], [9.22, 2.76, 5.8], [11.55, 3.58, 9.98], [7.72, 10.21, 8.22], [4.29, 4.36, 7.26], [0.58, 6.64, 0.29], [7.14, 5.9, 3.14], [9.82, 4.02, 7.74], [5.16, 8.61, 1.17], [11.02, 5.44, 5.6], [9.48, 3.85, 3.56], [11.03, 8.39, 2.39], [11.27, 1.26, 0.08], [3.04, 8.14, 2.68], [6.57, 6.36, 7.56], [3.93, 1.47, 1.39], [4.11, 6.17, 1.03], [3.23, 10.71, 0.31], [5.09, 9.74, 6.55], [6.9, 10.74, 2.04], [7.81, 8.13, 1.64], [4.38, 3.92, 11.24], [9.94, 10.55, 7.32], [10.57, 6.28, 9.17], [8.81, 9.92, 3.66], [6.05, 1.86, 9.92], [0.46, 10.27, 0.16], [6.38, 3.33, 7.74], [10.89, 3.74, 1.29], [10.63, 11.27, 2.16], [6.93, 9.76, 10.92], [5.54, 5.61, 5.09], [0.32, 8.65, 6.97], [8.51, 2.3, 9.03], [9.22, 4.75, 10.8], [8.06, 7.24, 9.47]], "Si": [[5.98, 9.43, 5.23], [4.37, 8.74, 7.58], [7.67, 11.06, 3.46], [4.14, 5.5, 11.08], [0.16, 0.06, 1.0], [10.26, 8.87, 7.45], [6.93, 5.04, 4.48], [1.73, 7.09, 10.89], [9.61, 7.45, 9.84], [10.47, 4.58, 2.52], [3.87, 7.72, 1.36], [7.02, 2.91, 9.19], [4.69, 1.19, 9.28], [3.08, 0.09, 1.62], [3.47, 9.37, 3.67]]}}, "density": {"method": "The volume that VASP's r²SCAN+rVV10 gave after the learned potential's quench.", "known_error": "It was 4% from the measured density (root mean square) in 45 oxide glasses and dense films.", "caution": "Some of these results are doubtful; see the notes after them.", "g_per_cm3": 2.54, "notes_on_the_results": {"caution": ["In this cell, 8.5% of the volume lies over 2.2 Å from any atom, where another cell of this glass has 2%. Such holes can put the density, the conductivity and the dielectric constants far under a dense film's."]}}, "thermal_conductivity": {"method": "Calculated by the harmonic theory of Allen and Feldman, in r²SCAN+rVV10 without spin, by our plane-wave PAW DFT code. That relaxed the cell's atoms again at its volume, to 0.003 eV/Å, and found its force constants by perturbation theory, at 500 eV and Γ. They were interpolated to 4×4×4 wavevectors, with the long-ranged forces of the Born charges. A mode's diffusivity sums its couplings to the others by the heat flux, and we gave that sum's delta function a Gaussian's standard deviation of 1.4 meV, which is four spacings of the lower half of the modes. The modes have Bose–Einstein statistics, and the structure is frozen at every temperature. Anharmonicity, the long free paths of sound waves, any electrons' heat and a film's interfaces are left out.", "known_error": "It usually reads low, and it failed its check on films. For about 55 bulk oxide glasses at room temperature, it gave a median 0.8 of the measured value, and 0.65 to 1.1 for eight in ten. About a quarter of those were measured as diffusivities, which we multiplied by our own heat capacities. For 19 oxide and nitride films the median was 0.8 too, but that range was 0.5 to 1.6, and it predicted the changes between one laboratory's films no better than assuming none. In–Zn and In–Ga–Zn oxides read 0.45 to 0.75, and no oxide of Hf or Zr could be checked. Other temperatures are nearly unchecked, and the cold values can be much lower still, as Si₃N₄'s was at 100 K.", "at_300_k_w_per_m_k": 0.706, "along_x_y_and_z_at_300_k_w_per_m_k": [0.676, 0.756, 0.685], "by_temperature_w_per_m_k": {"100 K": 0.383, "150 K": 0.516, "200 K": 0.602, "250 K": 0.662, "300 K": 0.706, "400 K": 0.765, "500 K": 0.802, "600 K": 0.825}}, "dielectric_response": {"method": "Perturbation theory in r²SCAN+rVV10 by our DFT code, on a shifted 2×2×2 mesh, with the ions' part from the harmonic modes at Γ. One soft mode can dominate that part in a cell.", "known_error": "These weren't themselves checked against measurements. In 356 oxide cells both constants were a median 2% above those of a method in VASP, whose static constant erred by about 25% against measured oxides. That one was 1.6 to 1.8 times too high for five of nine films with much La or Zr, and only 0.4 to 0.6 of the four highest measured constants, those of Nb₂O₅, SrTa₂O₆, LaLuO₃ and a bismuth borate.", "electronic_dielectric_constant": 2.27, "static_dielectric_constant": 4.77, "mean_born_charges_e": {"Al": 2.72, "B": 2.16, "Ge": 3.21, "O": -1.61, "Si": 3.14}}, "run_times": ["r²SCAN+rVV10 relaxation, perturbation theory with a field and Allen–Feldman sums in our DFT code (104 atoms): 582 s on 16 vCPUs (AMD EPYC)."]}